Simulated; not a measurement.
{"formula": "Cu2GaBS4", "space_group": "I-4", "property": "Seebeck coefficient against doping and temperature", "of": {"carriers": "electrons"}, "method": {"name": "Boltzmann equation at a constant relaxation time, on HSE06's bands with spin–orbit coupling, as our own script fitted them to its levels and r²SCAN's", "program": "The DFT code and BoltzTraP2 26.3.1"}, "notes": ["BoltzTraP2 interpolated the bands from 363 k-points that symmetry leaves distinct, and misses further points near the edges by about 1 meV.", "Each mass is that of one parabolic band with as many electrons and the same conductivity or Seebeck coefficient.", "The values without an axis are for grains of all orientations side by side.", "While one sign of carrier conducts, the coefficient depends on how the relaxation time changes with energy, and not on its length. The second set of values has scattering in proportion to the density of states, which in doped crystals missed measurements by more, nearly always falling short, and sometimes had the wrong sign.", "Doping only moves the Fermi level in the static crystal's bands, which is crude at 10²¹ per cm³. Phonon drag and polarons are left out, and whether the crystal can be so doped or so heated isn't calculated.", "The remaining notes are on the crystal's structure and ground state.", "r²SCAN puts Cu's and Ag's filled d levels too high, so such a compound's gap is typically 0.6 to 1.1 eV too narrow, and can close."], "caution": "Some of these results are doubtful; see the notes after them.", "values": {"net_doping_per_cm3": [1e+18, 1e+19, 1e+20, 1e+21], "seebeck_coefficient_microvolt_per_K": {"300 K": [-427, -237, -121, -53], "600 K": [-582, -388, -222, -101], "900 K": [-678, -481, -294, -141]}, "seebeck_coefficient_with_scattering_by_density_of_states_microvolt_per_K": {"300 K": [-363, -166, -31, -8], "600 K": [-458, -263, -93, -17], "900 K": [-539, -342, -158, -35]}, "seebeck_coefficient_by_axis_microvolt_per_K": {"a": {"300 K": [-417, -226, -114, -49], "600 K": [-568, -375, -212, -99], "900 K": [-669, -472, -287, -141]}, "c": {"300 K": [-473, -284, -140, -61], "600 K": [-622, -426, -245, -106], "900 K": [-699, -502, -309, -142]}}, "conductivity_over_relaxation_time_1e18_per_ohm_m_s": {"300 K": [0.067, 0.67, 6.1, 46], "600 K": [0.059, 0.58, 5.5, 42], "900 K": [0.048, 0.47, 4.5, 36]}, "conductivity_over_relaxation_time_by_axis_1e18_per_ohm_m_s": {"a": {"300 K": [0.083, 0.81, 6.6, 46], "600 K": [0.066, 0.65, 5.8, 41], "900 K": [0.05, 0.5, 4.7, 36]}, "c": {"300 K": [0.035, 0.37, 5.0, 47], "600 K": [0.045, 0.45, 4.8, 42], "900 K": [0.042, 0.42, 4.2, 36]}}, "fermi_level_above_the_conduction_band_bottom_eV": {"300 K": [-0.06, 0.0, 0.11, 0.28], "600 K": [-0.2, -0.08, 0.06, 0.26], "900 K": [-0.38, -0.2, -0.01, 0.22]}, "conductivity_mass_in_electron_masses": {"300 K": [0.42, 0.42, 0.46, 0.61], "600 K": [0.48, 0.48, 0.51, 0.68], "900 K": [0.59, 0.59, 0.62, 0.78]}, "seebeck_mass_in_electron_masses": {"300 K": [0.59, 0.61, 0.98, 1.8], "600 K": [0.99, 1.0, 1.2, 1.8], "900 K": [1.4, 1.4, 1.5, 1.9]}, "highest_power_factor_over_relaxation_time_1e10_W_per_m_K2_s": {"300 K": 15, "600 K": 44, "900 K": 72}, "doping_at_that_power_factor_per_cm3": {"300 K": 5e+20, "600 K": 7e+20, "900 K": 9e+20}, "seebeck_coefficient_at_that_power_factor_microvolt_per_K": {"300 K": -77, "600 K": -120, "900 K": -146}, "with_a_coefficient_of_at_least_100_microvolt_per_K": {"highest_power_factor_over_relaxation_time_1e10_W_per_m_K2_s": {"300 K": 13}, "doping_at_that_power_factor_per_cm3": {"300 K": 2e+20}, "seebeck_coefficient_at_that_power_factor_microvolt_per_K": {"300 K": -101}}, "gap_of_these_bands_eV": 3.07}, "structure": {"cell": {"a": 5.138, "c": 9.851}, "sites": [["Cu", "2a", 0, 0, 0], ["Cu", "2c", 0, 0.5, 0.25], ["Ga", "2b", 0, 0, 0.5], ["B", "2d", 0, 0.5, 0.75], ["S", "8g", 0.2185, 0.2778, 0.8627]], "relaxed_in": "r²SCAN", "starting_structure": "a calculated one from the Open Quantum Materials Database"}, "ground_state": {"method": "r²SCAN", "program": "dft", "energy_above_hull_meV_per_atom": 9, "magnetic_order": "none"}, "notes_on_the_results": {"notes": ["The bands are r²SCAN's, corrected by a fit to HSE06's own levels at 76 k-points. Near the edges the fit misses a point that is left out of it by about 12 meV, on average.", "The bands have a gap of 3.07 eV, against a gap of 2.19 eV in r²SCAN with spin–orbit coupling.", "Within 0.3 eV of their bottom, the conduction bands have minima at Γ (one valley), at Γ (one valley, 0.05 eV higher), at the zone-boundary point k = (0.5, 0.5, 0) (2 valleys, 0.11 eV higher) and at a point near k = (0.15, 0.1, 0.99) (4 valleys, 0.17 eV higher). Here k is in the reciprocal axes of the conventional cell. Valleys with a barrier of under 15 meV between them count as one.", "The highest power factor is sought among the dopings of 10¹⁷ to 10²¹ per cm³ that give the coefficient the carriers' own sign, and leave the Fermi level within 0.5 eV of the gap. At 300 K its coefficient is under 100 μV/K in size, so the carriers' own conduction of heat would leave a poor thermoelectric."], "on_the_method": {"known_error": "In our only tests with gaps over 1 eV in r²SCAN, on three oxides and TiCoSb, whose gaps reach 2.2 eV, it fell short of all 14 measured coefficients, typically by a third."}}, "run_times": {"this_property": ["r²SCAN+SOC single point with band energies, 5 runs (8 atoms, 75 k-points): from 7 s (bands at 23 k-points) to 30 s (bands at 164 k-points) on 16 vCPUs (AMD EPYC), summing to 95 s.", "r²SCAN+SOC single point with band energies, 3 runs (8 atoms, 75 k-points): from 14 s (bands at 5 k-points) to 31 s (bands at 13 k-points) on 4 vCPUs, summing to 67 s.", "Gaussian-process model of a hybrid's correction to the bands, 4 runs: 2 to 4 s each on 4 vCPUs (AMD EPYC), summing to 10 s.", "HSE06+SOC single point with band energies, 3 runs (8 atoms, 32 k-points, light settings): from 91 s (bands at 20 k-points) to 2.5 min (bands at 28 k-points) on 16 vCPUs (AMD EPYC), summing to 5.8 min.", "BoltzTraP2, band interpolation and Boltzmann transport (8 atoms, 18 bands, 363 irreducible k-points): 27 s on 4 vCPUs (AMD EPYC).", "BoltzTraP2, band interpolation and search for valleys (8 atoms, 18 bands, 363 irreducible k-points): 22 s on 4 vCPUs (AMD EPYC).", "Together these used 2.1 vCPU-hours."]}}